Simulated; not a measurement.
{"formula": "MnGeN2", "space_group": "Pna2_1", "property": "band gap", "method": {"name": "HSE06, without phonons or spin–orbit coupling", "program": "dft", "known_error": "In our tests on 44 magnetic insulators of 3d metals, HSE06 missed the measured gap, mostly an edge of absorption, by 0.7 eV on average, and was usually too wide."}, "notes": ["Excitations within a partly filled d shell can absorb light far below this gap.", "Coordinates of k are in the reciprocal axes of the conventional cell.", "The remaining notes are on the crystal's structure and ground state.", "A real form can lie above another if it is made at high pressure or temperature. DFT can also misrank two forms, as r²SCAN puts rutile above anatase, and hcp Co above bcc.", "r²SCAN can choose the wrong magnetic order, or give one to a crystal that really has none."], "caution": "The crystal's structure or ground state is in some doubt; see the notes after the results.", "values": {"band_gap_eV": 2.81, "gap_type": "indirect", "valence_top_at": "zone-boundary point k = (0, 0.5, 0.5)", "conduction_bottom_at": "Γ", "least_direct_gap_eV": 3.18, "least_direct_gap_at": "Γ"}, "measured": ["Measured: band gap 2.5 eV (powder, diffuse reflectance)."], "structure": {"cell": {"a": 5.451, "b": 6.61, "c": 5.256}, "sites": [["Mn", "4a", 0.0781, 0.125, 0], ["Ge", "4a", 0.0722, 0.625, 0.0008], ["N", "4a", 0.0625, 0.6048, 0.355], ["N", "4a", 0.1018, 0.1459, 0.3978]], "relaxed_in": "r²SCAN", "starting_structure": "a calculated one from the Materials Project"}, "ground_state": {"method": "r²SCAN", "program": "dft", "energy_above_hull_meV_per_atom": 7, "band_gap_eV": 1.63, "magnetic_order": "antiferromagnetic"}, "notes_on_the_results": {"notes": ["The remaining notes are on the crystal's structure and ground state.", "The crystal lies 7 meV per atom above another structure of this formula, one from our own calculations in space group I-42d."]}, "run_times": {"this_property": ["HSE06 single point (16 atoms, 32 k-points, spin-polarised): 23 s on 16 vCPUs (AMD EPYC)."]}}